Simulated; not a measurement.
{"formula": "MnTi2Se2S2", "space_group": "C2/m", "property": "relaxed structure and formation energy", "method": {"name": "r²SCAN", "program": "dft", "known_error": "On magnetic metals in our tests, it missed measured formation enthalpies by 0.08 eV per atom and volumes by 2% on average. Its competing phases and elements may have used any of our builds. Put on one zero, their energies agreed within 0.13 meV per atom in nine of ten, but about one magnetic run in fifty ended in another state."}, "notes": ["A learned potential took the relaxation's first steps, and DFT finished it. No distortion of lower symmetry was looked for, except any that an order of spins or orbitals brings, so the crystal may be unstable against one.", "The hull is built from a list of measured and predicted phases of these elements, in the same method. Most of those were relaxed by a learned potential and then loosely by DFT, which in a few left the potential's cell as it was.", "In our tests the cohesive energies of 22 transition metals missed by 0.4 eV per atom on average, and a compound carries its elements' errors in proportion.", "The states at the Fermi level are averaged over about 0.1 eV.", "Our list of phases has no other structure of this formula, so none was compared.", "Without a U, r²SCAN can turn an insulating sulfide or selenide with moments into a metal, as r²SCAN did GaV₄S₈ in our tests, though most such metals had no gap in HSE06 either.", "r²SCAN can give a metal moments that are too large, or that the real one lacks, and can choose the wrong order."], "caution": "Some of these results are doubtful; see the notes after them.", "structure": {"cell": {"a": 13.487, "b": 3.584, "c": 6.246, "beta": 116.02}, "sites": [["Mn", "2a", 0, 0, 0], ["Ti", "4i", 0.2561, 0, 0.2149], ["Se", "4i", 0.3658, 0, 0.6952], ["S", "4i", 0.1254, 0, 0.7993]], "relaxed_in": "r²SCAN", "before_relaxation": {"source": "a calculated one from the Open Quantum Materials Database", "space_group": "C2/m", "cell": {"a": 13.232, "b": 3.536, "c": 6.194, "beta": 115.34}, "sites": [["Mn", "2a", 0, 0, 0], ["Ti", "4i", 0.252, 0, 0.2156], ["Se", "4i", 0.3721, 0, 0.6934], ["S", "4i", 0.1244, 0, 0.7995]]}}, "values": {"formation_energy_eV_per_atom": -1.373, "energy_above_hull_meV_per_atom": 8, "cohesive_energy_eV_per_atom": 4.74, "band_gap_eV": 0.0, "states_at_fermi_level_per_eV_per_atom": 0.23, "unenhanced_sommerfeld_coefficient_mJ_per_K2_per_mol_of_atoms": 0.53, "density_g_per_cm3": 4.56, "volume_Å3_per_atom": 19.38, "magnetic_order": "ferrimagnetic", "kind_of_order_is_decided_in_this_method": false, "net_moment_μB_per_formula_unit": 3.0, "dimensions_of_bonding": 3, "is_polar": false, "nearest_neighbours_Å": {"Ti–S": 2.41, "Mn–S": 2.51, "Ti–Se": 2.65}, "neighbours": {"Mn": "2 S at 2.51 Å, 4 Se at 2.66 Å and 2 Ti at 3.11 Å [MnS₂Se₄ octahedron, angles 85 to 95°]", "Ti": "3 S (1 at 2.41 and 2 at 2.43 Å), 3 Se (2 at 2.65 and 1 at 2.70 Å), 1 Mn at 3.11 Å and 2 Ti at 3.17 Å [TiS₃Se₃ octahedron, angles 82 to 98°]", "Se": "3 Ti (2 at 2.65 and 1 at 2.70 Å) and 2 Mn at 2.66 Å", "S": "3 Ti (1 at 2.41 and 2 at 2.43 Å) and 1 Mn at 2.51 Å"}, "shortest_distances_of_other_pairs_Å": {"Mn–Mn": 3.58}, "lowest_mixture_of_other_formulas": [{"formula": "Ti3S4", "space_group": "P6_3/m", "share_of_atoms": 0.286, "formation_energy_eV_per_atom": -1.663, "structure_is_by_analogy": true}, {"formula": "MnTi4Se8", "space_group": "C2/m", "share_of_atoms": 0.265, "formation_energy_eV_per_atom": -1.283, "structure_is_by_analogy": true}, {"formula": "MnSe", "space_group": "F-43m", "share_of_atoms": 0.245, "formation_energy_eV_per_atom": -0.94, "structure_is_from": "the Materials Project"}, {"formula": "Ti2S3", "space_group": "Cc", "share_of_atoms": 0.204, "formation_energy_eV_per_atom": -1.641, "structure_is_by_analogy": true}], "energy_above_that_mixture_meV_per_atom": 8}, "notes_on_the_results": {"notes": ["Through its 4 Se and 2 S, Mn shares faces with 2 Ti, edges with 2 Mn, and corners with 12 Ti. Through its 3 Se and 3 S, Ti shares a face with 1 Mn, edges with 6 Ti, and corners with 6 Mn.", "The formation energy is relative to antiferromagnetic δ-Mn (lower in r²SCAN than its usual form), ω-Ti (lower in r²SCAN than its usual form), trigonal Se and orthorhombic S₈.", "The MnSe in the mixture lies 40 meV per atom below its usual form, which is in space group Fm-3m (COD 1541251).", "The magnetic order is undecided, since the lowest states are too close to rank with confidence.", "It has no gap, as the valence and conduction bands overlap, by at least 0.47 eV."]}, "run_times": {"relaxation_and_ground_state": ["The learned potential PET-OMat, first guess at the structure, which DFT may not use (7 atoms): 9 s on 4 vCPUs (AMD EPYC).", "r²SCAN single point (7 atoms, 80 k-points, spin-polarised): 2.2 min on 4 vCPUs (AMD EPYC).", "r²SCAN relaxation, 3 runs (spin-polarised): from 19 s (7 atoms, 288 k-points, 8 steps) to 94 s (28 atoms, 84 k-points, 7 steps) on 16 vCPUs (AMD EPYC), summing to 2.3 min.", "r²SCAN single point, 5 runs (7 atoms, spin-polarised, light settings): from 14 s to 17 s (both of those: 288 k-points) on 4 vCPUs (AMD EPYC), summing to 78 s.", "r²SCAN single point, 10 runs (spin-polarised): from 8 s (14 atoms, 144 k-points, light settings) to 34 s (28 atoms, 72 k-points, light settings) on 16 vCPUs (AMD EPYC), summing to 2.8 min.", "r²SCAN single point with band energies, 5 runs (7 atoms, 768 k-points, spin-polarised): from 15 s (bands at 15 k-points) to 25 s (bands at 414 k-points) on 16 vCPUs (AMD EPYC), summing to 91 s.", "Together these used 2.0 vCPU-hours."]}}